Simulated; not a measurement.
{"formula": "Tl2Sr3O6", "space_group": "Pbam", "property": "spin–orbit splittings at the band edges", "method": {"name": "r²SCAN with spin–orbit coupling", "program": "dft", "known_error": "In our tests on 11 semiconductors with no atom heavier than tellurium, r²SCAN's split-off energies were typically 5% under the measured ones (in Carrier and Wei, arXiv:cond-mat/0403409), while its gaps are usually too narrow, and its spin splittings have had only one test against measurement (Sakano et al., arXiv:1205.3005)."}, "notes": ["The bands, and so the gap, were made self-consistent with spin–orbit coupling, with no atom moved.", "The crystal has an inversion, which with time reversal keeps every level twofold, so no band's spins are split.", "Coordinates of k are in the reciprocal axes of the conventional cell.", "The remaining notes are on the crystal's structure and ground state.", "The gap in r²SCAN is typically 20 to 30% too narrow, by our tests."], "values": {"r²SCAN_gap_without_the_coupling_eV": 1.12, "r²SCAN_gap_with_the_coupling_eV": 1.12, "valence_top_at": "near k = (0, 0, 0.06)", "conduction_bottom_at": "Γ", "valence_spin_splitting_meV": 0, "valence_spin_splitting_coefficient_α_eV_Å": 0, "conduction_spin_splitting_meV": 0, "conduction_spin_splitting_coefficient_α_eV_Å": 0}, "structure": {"cell": {"a": 11.902, "b": 16.974, "c": 3.487}, "sites": [["Tl", "4g", 0.0915, 0.1458, 0], ["Tl", "4g", 0.1321, 0.5417, 0], ["Sr", "4h", 0.0948, 0.3524, 0.5], ["Sr", "4h", 0.1335, 0.9574, 0.5], ["Sr", "4h", 0.1754, 0.7259, 0.5], ["O", "2a", 0, 0, 0], ["O", "2d", 0, 0.5, 0.5], ["O", "4g", 0.0628, 0.6533, 0], ["O", "4g", 0.1846, 0.2601, 0], ["O", "4g", 0.2122, 0.4337, 0], ["O", "4h", 0.0254, 0.8295, 0.5], ["O", "4h", 0.2123, 0.0957, 0.5]], "relaxed_in": "r²SCAN", "starting_structure": "a calculated one from the Materials Project"}, "ground_state": {"method": "r²SCAN", "program": "dft", "energy_above_hull_meV_per_atom": 5, "magnetic_order": "none"}, "notes_on_the_results": {"notes": ["Without the coupling, neither edge is a threefold level that lies clear of the other bands, so no split-off energy is given."]}, "run_times": {"this_property": ["r²SCAN+SOC single point with band energies (44 atoms, 20 k-points, with a search for the band edges over many further k-points): 53 s on 16 vCPUs (AMD EPYC)."]}}